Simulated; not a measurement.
{"series": "Ions by the loss of X from GaI2X, in the gas", "what_changes": "the ligand X", "about": "These values are gathered from the members' own records, and the series may have further members that aren't given here. A pair of members is compared in the methods that have both. The methods disagree on it if two put it in opposite orders, each by more than any stated margin, and it's otherwise too close to tell if one is within that margin. Signs are counted likewise. A percentage is null where the mean size is within the margin. Agreement between methods doesn't show that they're right.", "quantities": [{"quantity": "the threshold at 0 K of dissociative attachment, with the electron on what is lost, in eV", "methods_and_checks": ["A threshold is the least energy that an electron has to bring for the parts at rest, with no barrier or resonance calculated, and a negative one means that the step gives out energy. Single points in PySCF, in a triple-zeta basis with diffuse functions (quadruple zeta for CCSD(T)), on ωB97X-D3(BJ) structures, with a shared spin–orbit shift and, unless the value is vertical, zero-point energy. A member may never have been made. Each ion has the lowest form that any start reached. Other isomers weren't searched for, and may lie lower. Thresholds of attachment aren't checked against measurements."], "members": [{"member": "e⁻ + GaHI2 → GaI2 + H⁻ (X = H)", "ωB97M-V": 2.27, "PBE0-D3(BJ)": 2.31, "r²SCAN-D4": 2.25, "B2GP-PLYP-D3(BJ)": 2.43, "CCSD(T)": 2.36}, {"member": "e⁻ + GaMeI2 → GaI2 + CH3⁻ (X = Me)", "ωB97M-V": 2.92, "PBE0-D3(BJ)": 2.95, "r²SCAN-D4": 2.85, "B2GP-PLYP-D3(BJ)": 2.96, "CCSD(T)": 2.96}, {"member": "e⁻ + GaFI2 → GaI2 + F⁻ (X = F)", "ωB97M-V": 1.69, "PBE0-D3(BJ)": 1.64, "r²SCAN-D4": 1.7, "B2GP-PLYP-D3(BJ)": 1.68, "CCSD(T)": 1.8}, {"member": "e⁻ + GaClI2 → GaI2 + Cl⁻ (X = Cl)", "ωB97M-V": 0.38, "PBE0-D3(BJ)": 0.39, "r²SCAN-D4": 0.35, "B2GP-PLYP-D3(BJ)": 0.43, "CCSD(T)": 0.48}, {"member": "e⁻ + GaI3 → GaI2 + I⁻ (X = I)", "ωB97M-V": -0.25, "PBE0-D3(BJ)": -0.2, "r²SCAN-D4": -0.27, "B2GP-PLYP-D3(BJ)": -0.1, "CCSD(T)": -0.17}], "agreement": {"margin": 0.05, "all methods": {"on_each_member's_sign": {"agree": 5, "disagree": 0}, "on_each_pair's_order": {"agree": 10, "disagree": 0}}, "PBE0-D3(BJ) against ωB97M-V": {"on_each_member's_sign": {"agree": 5, "disagree": 0}, "on_each_pair's_order": {"agree": 10, "disagree": 0}, "mean_difference": 0.016, "mean_absolute_difference_as_percent_of_the_mean_size": 2.4, "mean_absolute_difference_in_changes_between_members_as_percent_of_their_mean_size": 2.8}, "r²SCAN-D4 against ωB97M-V": {"on_each_member's_sign": {"agree": 5, "disagree": 0}, "on_each_pair's_order": {"agree": 10, "disagree": 0}, "mean_difference": -0.026, "mean_absolute_difference_as_percent_of_the_mean_size": 2.0, "mean_absolute_difference_in_changes_between_members_as_percent_of_their_mean_size": 2.1}, "B2GP-PLYP-D3(BJ) against ωB97M-V": {"on_each_member's_sign": {"agree": 5, "disagree": 0}, "on_each_pair's_order": {"agree": 10, "disagree": 0}, "mean_difference": 0.078, "mean_absolute_difference_as_percent_of_the_mean_size": 5.5, "mean_absolute_difference_in_changes_between_members_as_percent_of_their_mean_size": 5.5}, "CCSD(T) against ωB97M-V": {"on_each_member's_sign": {"agree": 5, "disagree": 0}, "on_each_pair's_order": {"agree": 10, "disagree": 0}, "mean_difference": 0.084, "mean_absolute_difference_as_percent_of_the_mean_size": 5.6, "mean_absolute_difference_in_changes_between_members_as_percent_of_their_mean_size": 1.9}}}, {"quantity": "the threshold at 0 K of dissociative ionisation, in eV", "methods_and_checks": ["A threshold is the least energy that an electron has to bring for the parts at rest, with no barrier or resonance calculated, and a negative one means that the step gives out energy. Single points in PySCF, in a triple-zeta basis with diffuse functions (quadruple zeta for CCSD(T)), on ωB97X-D3(BJ) structures, with a shared spin–orbit shift and, unless the value is vertical, zero-point energy. A member may never have been made. Each ion has the lowest form that any start reached. Other isomers weren't searched for, and may lie lower. The check that follows covers only the members that are marked as within it. On 16 measured thresholds of dissociative ionisation (of halomethanes, three hydrides and three carbonyls), ωB97M-V is off by a mean of 0.25 eV (2.1%), which passes the limit of 3% that was set beforehand, as do its trends."], "members": [{"member": "e⁻ + GaHI2 → GaI2⁺ + H + 2 e⁻ (X = H)", "ωB97M-V": 10.45, "PBE0-D3(BJ)": 10.33, "r²SCAN-D4": 10.43, "B2GP-PLYP-D3(BJ)": 10.26, "CCSD(T)": 10.42}, {"member": "e⁻ + GaMeI2 → GaI2⁺ + CH3 + 2 e⁻ (X = Me)", "ωB97M-V": 10.4, "PBE0-D3(BJ)": 10.3, "r²SCAN-D4": 10.22, "B2GP-PLYP-D3(BJ)": 10.23, "CCSD(T)": 10.34}, {"member": "e⁻ + GaFI2 → GaI2⁺ + F + 2 e⁻ (X = F)", "ωB97M-V": 12.44, "PBE0-D3(BJ)": 12.29, "r²SCAN-D4": 12.49, "B2GP-PLYP-D3(BJ)": 12.34, "CCSD(T)": 12.47}, {"member": "e⁻ + GaClI2 → GaI2⁺ + Cl + 2 e⁻ (X = Cl)", "ωB97M-V": 11.38, "PBE0-D3(BJ)": 11.34, "r²SCAN-D4": 11.42, "B2GP-PLYP-D3(BJ)": 11.26, "CCSD(T)": 11.33}, {"member": "e⁻ + GaI3 → GaI2⁺ + I + 2 e⁻ (X = I)", "ωB97M-V": 10.1, "PBE0-D3(BJ)": 10.2, "r²SCAN-D4": 10.23, "B2GP-PLYP-D3(BJ)": 10.13, "CCSD(T)": 10.1}], "agreement": {"margin": 0.05, "all methods": {"on_each_member's_sign": {"agree": 5, "disagree": 0}, "on_each_pair's_order": {"agree": 8, "disagree": 0, "too_close_to_tell": 2}}, "PBE0-D3(BJ) against ωB97M-V": {"on_each_member's_sign": {"agree": 5, "disagree": 0}, "on_each_pair's_order": {"agree": 9, "disagree": 0, "too_close_to_tell": 1}, "mean_difference": -0.062, "mean_absolute_difference_as_percent_of_the_mean_size": 0.9, "mean_absolute_difference_in_changes_between_members_as_percent_of_their_mean_size": 10.2}, "r²SCAN-D4 against ωB97M-V": {"on_each_member's_sign": {"agree": 5, "disagree": 0}, "on_each_pair's_order": {"agree": 8, "disagree": 0, "too_close_to_tell": 2}, "mean_difference": 0.004, "mean_absolute_difference_as_percent_of_the_mean_size": 0.8, "mean_absolute_difference_in_changes_between_members_as_percent_of_their_mean_size": 12.2}, "B2GP-PLYP-D3(BJ) against ωB97M-V": {"on_each_member's_sign": {"agree": 5, "disagree": 0}, "on_each_pair's_order": {"agree": 9, "disagree": 0, "too_close_to_tell": 1}, "mean_difference": -0.11, "mean_absolute_difference_as_percent_of_the_mean_size": 1.1, "mean_absolute_difference_in_changes_between_members_as_percent_of_their_mean_size": 9.0}, "CCSD(T) against ωB97M-V": {"on_each_member's_sign": {"agree": 5, "disagree": 0}, "on_each_pair's_order": {"agree": 9, "disagree": 0, "too_close_to_tell": 1}, "mean_difference": -0.022, "mean_absolute_difference_as_percent_of_the_mean_size": 0.3, "mean_absolute_difference_in_changes_between_members_as_percent_of_their_mean_size": 4.1}}}, {"quantity": "the threshold at 0 K of dissociative attachment, with the electron on what remains, in eV", "methods_and_checks": ["A threshold is the least energy that an electron has to bring for the parts at rest, with no barrier or resonance calculated, and a negative one means that the step gives out energy. Single points in PySCF, in a triple-zeta basis with diffuse functions (quadruple zeta for CCSD(T)), on ωB97X-D3(BJ) structures, with a shared spin–orbit shift and, unless the value is vertical, zero-point energy. A member may never have been made. Each ion has the lowest form that any start reached. Other isomers weren't searched for, and may lie lower. Thresholds of attachment aren't checked against measurements."], "members": [{"member": "e⁻ + GaHI2 → GaI2⁻ + H (X = H)", "ωB97M-V": -0.18, "PBE0-D3(BJ)": -0.18, "r²SCAN-D4": -0.1, "B2GP-PLYP-D3(BJ)": -0.14, "CCSD(T)": -0.11}, {"member": "e⁻ + GaMeI2 → GaI2⁻ + CH3 (X = Me)", "ωB97M-V": -0.24, "PBE0-D3(BJ)": -0.2, "r²SCAN-D4": -0.3, "B2GP-PLYP-D3(BJ)": -0.17, "CCSD(T)": -0.18}, {"member": "e⁻ + GaFI2 → GaI2⁻ + F (X = F)", "ωB97M-V": 1.81, "PBE0-D3(BJ)": 1.79, "r²SCAN-D4": 1.96, "B2GP-PLYP-D3(BJ)": 1.95, "CCSD(T)": 1.95}, {"member": "e⁻ + GaClI2 → GaI2⁻ + Cl (X = Cl)", "ωB97M-V": 0.75, "PBE0-D3(BJ)": 0.83, "r²SCAN-D4": 0.9, "B2GP-PLYP-D3(BJ)": 0.86, "CCSD(T)": 0.81}, {"member": "e⁻ + GaI3 → GaI2⁻ + I (X = I)", "ωB97M-V": -0.54, "PBE0-D3(BJ)": -0.3, "r²SCAN-D4": -0.29, "B2GP-PLYP-D3(BJ)": -0.27, "CCSD(T)": -0.42}], "agreement": {"margin": 0.05, "all methods": {"on_each_member's_sign": {"agree": 5, "disagree": 0}, "on_each_pair's_order": {"agree": 8, "disagree": 0, "too_close_to_tell": 2}}, "PBE0-D3(BJ) against ωB97M-V": {"on_each_member's_sign": {"agree": 5, "disagree": 0}, "on_each_pair's_order": {"agree": 9, "disagree": 0, "too_close_to_tell": 1}, "mean_difference": 0.068, "mean_absolute_difference_as_percent_of_the_mean_size": 10.8, "mean_absolute_difference_in_changes_between_members_as_percent_of_their_mean_size": 10.5}, "r²SCAN-D4 against ωB97M-V": {"on_each_member's_sign": {"agree": 5, "disagree": 0}, "on_each_pair's_order": {"agree": 9, "disagree": 0, "too_close_to_tell": 1}, "mean_difference": 0.114, "mean_absolute_difference_as_percent_of_the_mean_size": 19.6, "mean_absolute_difference_in_changes_between_members_as_percent_of_their_mean_size": 12.1}, "B2GP-PLYP-D3(BJ) against ωB97M-V": {"on_each_member's_sign": {"agree": 5, "disagree": 0}, "on_each_pair's_order": {"agree": 9, "disagree": 0, "too_close_to_tell": 1}, "mean_difference": 0.126, "mean_absolute_difference_as_percent_of_the_mean_size": 17.9, "mean_absolute_difference_in_changes_between_members_as_percent_of_their_mean_size": 9.3}, "CCSD(T) against ωB97M-V": {"on_each_member's_sign": {"agree": 5, "disagree": 0}, "on_each_pair's_order": {"agree": 10, "disagree": 0}, "mean_difference": 0.09, "mean_absolute_difference_as_percent_of_the_mean_size": 12.8, "mean_absolute_difference_in_changes_between_members_as_percent_of_their_mean_size": 3.9}}}]}